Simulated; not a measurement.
{"material": "amorphous Ge₁₇Se₆₄Te₁₉", "family": "infrared chalcogenide glasses", "design": {"base": "Se", "second": "Ge", "second_percent": 17, "third": "Te", "third_percent": 19, "fourth": null, "fourth_percent": 0}, "nominal_atomic_percent": {"Ge": 17.0, "Se": 64.0, "Te": 19.0}, "method": "One cell of this glass, which learned potentials quenched from the melt and DFT then relaxed. One cell's values scatter about the glass's. The melts were cooled under a load, which was chosen to bring six trial glasses near their measured densities. So fast a quench leaves more disorder than a real glass has, and the composition may really crystallise or unmix. VASP then calculated the cells in r²SCAN+rVV10 at one k-point, without spin. A cell counts as relaxed if no force is over 0.15 eV/Å. A learned potential proposes how the ions follow a strain or a field, and directions in which it slides are pinned. That can leave one cell's modulus a fifth too high. The moduli are Voigt's averages, an upper bound. Neighbours are counted within 0.4 Å of the sum of their covalent radii but not across four-membered rings, and their means are over the atoms. The mean bond length averages each kind of bond's median. The formation energy is from the elements' crystals and molecules, whose runs had their own cutoff and k-meshes, with no correction. The electrons' responses are plain r²SCAN's. The spectrum is of independent electrons on a finer mesh, with the empty bands raised by HSE06's shift. Tauc's line is fitted where α is 100,000 to 400,000 per cm. The index is at 1550 nm, from that spectrum alone. The index leaves out the defects' absorption, below the Tauc gap or under 0.25 eV in r²SCAN. A nearly gapless cell's index can be a fifth from the others'.", "check_against_measurements": {"summary": "Against measurements on chalcogenide films and glasses, this method's mean error, and its root-mean-square error in a change, were: density 3% low and 4% (32 cases, and 1 with no value); Young's modulus 14% low and 20% (32 cases); index 7% high and 11% (18 cases); dielectric constant κ 4% high and 24% (8 cases, and 2 with no value); Tauc gap 22% low and 29% (27 cases). Over amorphous materials of all sorts, they were 1% high and 2% for 50 bond lengths, and 1% high and 13% for 53 coordination numbers. Between like materials the Tauc gap did no better than predicting no change. There were too few cases to judge dielectric constant κ. No formation energy or thermal conductivity was compared.", "properties": {"density": {"bar": "met", "least_change_taken_as_resolved": "10%"}, "Young's modulus": {"bar": "missed, with an error in a change of 20%, against a bar of 13% and 44% for predicting no change", "least_change_taken_as_resolved": "22%"}, "refractive index": {"bar": "missed, with an error in a change of 11%, against a bar of 3.5% and 22% for predicting no change", "least_change_taken_as_resolved": "13%"}, "mean bond length": {"bar": "missed, with an error in a change of 2.7% among films, against a bar of 2% and 22% for predicting no change", "least_change_taken_as_resolved": "4%"}, "mean coordination number": {"bar": "missed, with an error in a change of 13% (15% among films), against a bar of 10% and 69% for predicting no change", "least_change_taken_as_resolved": "17%"}}, "failed": {"Tauc gap, between like materials": "an error in a change of 29%, against a bar of 9% and 24% for predicting no change"}}, "atoms_in_the_cell": {"Ge": 17, "Se": 64, "Te": 19}, "density_g_per_cm3": 4.557, "youngs_modulus_gpa": 13.857, "mean_coordination": 2.38, "mean_bond_length_angstrom": 2.442, "formation_energy_ev_per_atom": -0.077, "bulk_modulus_gpa": 13.016, "shear_modulus_gpa": 5.239, "failures": [], "structure_from_the_learned_potential": {"cubic_cell_side_angstrom": 14.815, "positions_angstrom": {"Ge": [[5.99, 2.27, 6.04], [12.884, 7.403, 2.398], [7.945, 11.338, 4.984], [11.492, 7.059, 5.619], [12.44, 1.278, 11.2], [10.603, 13.357, 12.495], [5.828, 3.904, 2.784], [1.473, 4.532, 8.37], [14.674, 0.72, 4.473], [13.413, 4.43, 13.36], [0.958, 12.354, 3.494], [7.847, 12.133, 2.074], [8.512, 8.387, 6.969], [0.483, 4.493, 1.556], [11.206, 7.141, 14.676], [7.843, 14.644, 14.479], [10.086, 9.759, 12.511]], "Se": [[5.85, 11.545, 8.656], [6.678, 9.605, 6.092], [0.306, 6.044, 13.205], [13.449, 3.315, 0.631], [10.978, 12.727, 10.198], [5.458, 1.668, 2.454], [0.742, 14.123, 14.383], [2.725, 5.151, 6.399], [0.93, 2.78, 5.013], [1.951, 5.037, 14.556], [1.115, 14.591, 2.708], [11.03, 6.013, 1.929], [11.908, 8.837, 11.234], [6.48, 12.817, 3.902], [13.779, 14.543, 9.9], [4.394, 0.886, 4.96], [5.342, 3.041, 8.176], [2.818, 11.972, 4.946], [12.981, 8.644, 0.377], [0.11, 6.355, 2.995], [8.629, 4.618, 11.763], [9.14, 6.909, 5.215], [8.297, 10.395, 11.026], [8.168, 1.295, 6.036], [9.224, 10.526, 3.153], [1.033, 0.806, 9.886], [3.99, 5.393, 2.388], [9.337, 12.495, 6.557], [11.933, 0.322, 13.322], [5.307, 7.288, 1.834], [10.436, 9.679, 7.548], [11.665, 7.687, 7.899], [7.928, 6.954, 8.816], [12.475, 4.975, 5.2], [14.573, 6.196, 8.671], [2.379, 1.921, 13.236], [6.498, 4.349, 5.045], [11.491, 5.698, 12.807], [9.247, 13.952, 1.406], [12.401, 0.967, 3.85], [5.971, 1.98, 11.745], [14.612, 12.054, 14.81], [3.0, 8.031, 5.059], [6.56, 11.329, 0.281], [2.031, 11.726, 9.058], [10.46, 1.598, 9.84], [13.905, 3.126, 11.459], [8.994, 2.952, 1.425], [1.25, 10.953, 1.575], [12.415, 8.798, 4.261], [2.923, 4.467, 10.289], [1.869, 3.022, 2.791], [0.761, 8.564, 5.588], [8.325, 13.834, 12.278], [6.369, 4.253, 11.285], [14.68, 13.875, 6.225], [3.306, 14.754, 6.992], [10.984, 11.489, 13.887], [13.782, 12.224, 4.824], [3.86, 6.552, 9.735], [0.277, 2.547, 7.992], [8.187, 2.157, 14.167], [7.67, 4.868, 1.56], [9.19, 8.214, 14.077]], "Te": [[5.635, 7.08, 14.105], [4.809, 2.056, 14.118], [5.429, 13.704, 14.752], [5.198, 12.918, 10.626], [3.746, 10.026, 3.623], [7.637, 14.097, 7.572], [6.822, 8.366, 10.685], [9.941, 4.076, 9.628], [4.927, 5.979, 7.434], [3.306, 7.974, 13.103], [10.35, 3.605, 5.935], [2.244, 14.351, 12.216], [12.89, 11.059, 10.321], [1.477, 11.087, 11.529], [0.731, 8.503, 8.141], [4.108, 10.658, 12.385], [11.754, 1.311, 6.312], [3.692, 10.031, 8.239], [4.539, 0.687, 9.104]]}}, "structure_relaxed_by_dft": {"cubic_cell_side_angstrom": 14.698, "positions_angstrom": {"Ge": [[6.254, 2.054, 5.719], [12.901, 7.348, 2.523], [8.019, 11.166, 4.971], [11.486, 6.967, 5.695], [12.185, 1.201, 11.106], [10.317, 13.234, 12.492], [5.962, 4.13, 2.888], [1.551, 4.376, 8.341], [0.011, 0.687, 4.291], [13.127, 4.369, 13.273], [1.178, 12.198, 3.367], [7.724, 12.038, 2.096], [8.548, 8.363, 7.016], [0.56, 4.518, 1.427], [10.995, 7.016, 0.124], [7.566, 14.606, 14.426], [9.769, 9.64, 12.714]], "Se": [[5.61, 11.876, 8.451], [6.694, 9.58, 6.2], [0.053, 6.07, 13.0], [13.415, 3.227, 0.626], [10.809, 12.603, 10.221], [5.668, 1.848, 2.455], [0.601, 14.137, 14.306], [3.119, 4.606, 6.568], [0.91, 2.843, 4.801], [1.865, 5.153, 14.186], [1.464, 14.467, 2.678], [11.097, 5.852, 2.191], [11.512, 8.731, 11.326], [6.517, 12.719, 4.036], [13.579, 14.363, 9.803], [4.464, 1.081, 4.498], [6.321, 2.046, 8.093], [3.074, 11.805, 4.72], [12.76, 8.578, 0.488], [0.294, 6.314, 2.949], [8.3, 4.443, 11.493], [9.15, 6.961, 5.189], [8.004, 10.355, 11.244], [8.366, 1.052, 5.212], [9.053, 10.29, 3.0], [0.9, 0.869, 9.786], [4.106, 5.554, 2.437], [9.62, 12.335, 6.314], [11.675, 0.331, 13.274], [5.516, 7.357, 1.766], [10.489, 9.619, 7.616], [11.613, 7.565, 7.991], [8.08, 6.944, 8.896], [12.429, 4.89, 5.223], [14.544, 6.047, 8.317], [2.041, 2.076, 13.067], [6.571, 4.356, 5.202], [11.103, 5.55, 12.943], [9.048, 13.929, 1.425], [12.471, 0.797, 3.517], [5.634, 1.863, 11.808], [14.427, 12.033, 0.04], [3.383, 8.015, 5.088], [6.28, 11.313, 0.38], [1.808, 11.629, 8.954], [10.245, 1.354, 9.668], [13.485, 3.174, 11.254], [9.014, 3.019, 1.402], [1.351, 10.842, 1.4], [12.504, 8.725, 4.413], [2.757, 4.41, 10.446], [2.031, 3.112, 2.678], [1.05, 8.42, 5.35], [8.044, 13.769, 12.234], [6.048, 4.024, 10.974], [14.645, 13.774, 6.091], [3.616, 14.286, 6.638], [10.635, 11.434, 14.011], [13.869, 12.07, 4.671], [3.652, 6.525, 9.823], [0.196, 2.498, 7.849], [7.911, 2.253, 14.143], [7.765, 5.001, 1.571], [8.918, 8.074, 14.292]], "Te": [[5.437, 7.086, 13.908], [4.399, 2.186, 14.05], [5.152, 13.665, 0.117], [5.095, 13.478, 10.245], [3.895, 9.81, 3.364], [8.082, 14.154, 7.242], [6.694, 8.306, 10.567], [9.632, 3.794, 9.402], [5.052, 5.822, 7.794], [2.978, 8.131, 13.47], [10.219, 3.408, 5.538], [2.056, 14.303, 12.152], [12.666, 10.933, 10.746], [1.398, 11.256, 11.585], [0.766, 8.394, 7.854], [3.882, 10.607, 12.413], [11.804, 1.22, 5.963], [3.625, 10.052, 8.39], [3.928, 0.97, 8.594]]}}, "run_times": ["melt and quench on a learned NEP in LAMMPS, and an anneal on PET-MAD-S 1.6, 6 runs (100 atoms): 792 to 1,072 s each on 4 vCPUs (AMD EPYC, Intel Xeon).", "r²SCAN+rVV10 relaxation in VASP, 6 runs (100 atoms): 733 to 2,670 s each on 16 vCPUs (AMD EPYC).", "a step, with no result, 4 runs: 94 to 123 s each on 16 vCPUs (AMD EPYC, Intel Xeon).", "r²SCAN+rVV10 elastic constants in VASP, 6 runs (100 atoms): 1,085 to 1,662 s each on 16 vCPUs (AMD EPYC).", "HSE06 levels in VASP, 4 runs (100 atoms): 229 to 1,913 s each on 16 vCPUs (AMD EPYC).", "r²SCAN optical spectrum in VASP, 4 runs (100 atoms): 556 to 817 s each on 16 vCPUs (AMD EPYC)."]}